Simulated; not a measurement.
{"formula": "CaAlSiO4F", "space_group": "C2/c", "property": "point defect", "of": {"defect": "interstitial H"}, "method": {"name": "HSE06 supercell at one k-point, with the atoms held where r²SCAN left them after a search in PBEsol, and corrected for its size", "program": "VASP 6.6.1, with our DFT code for the band gap and the permittivities, and pydefect 0.10.1 for the correction", "known_error": "Hydrogen's levels were 0.09 eV from measured ones on average in eight semiconductors, though in wide gaps it came out deep where a shallow state is also seen."}, "notes": ["Charges from +1 to −1 were calculated, in a supercell of 80 atoms whose images lie 9.8 Å apart. There, at one mean-value k-point, away from Γ, VASP relaxed eleven defect structures with PBEsol, and then, with r²SCAN, the best at each charge that the defect held. A relaxation stops, often at its first step in the second functional, once it is predicted to gain under 4 meV more in the first or 8 meV in the second, and that gain is counted. One that runs out of steps may have up to 50 meV left. The size correction (after Kumagai and Oba) uses a static permittivity of 7.2 to 12.4 by axis.", "Only its likeliest places were calculated, so a lower one may have been missed. Only the nearest neighbours are listed, so longer bonds may be left out.", "The remaining notes are on the crystal's structure and ground state.", "The gap in r²SCAN is typically 20 to 30% too narrow, by our tests."], "caution": "Some of these results are doubtful; see the notes after them.", "structure": {"cell": {"a": 6.445, "b": 8.503, "c": 6.923, "beta": 114.81}, "sites": [["Ca", "4e", 0, 0.3356, 0.25], ["Al", "4a", 0, 0, 0], ["Si", "4e", 0, 0.6855, 0.25], ["O", "8f", 0.0981, 0.2054, 0.6113], ["O", "8f", 0.196, 0.4345, 0.9075], ["F", "4e", 0, 0.0676, 0.25]], "relaxed_in": "r²SCAN", "starting_structure": "a measured one from the Crystallography Open Database"}, "values": {"host_band_gap_eV": 7.27, "stable_charges": [1, -1], "transition_levels": [{"charges": "+1/-1", "above_valence_band_eV": 4.71, "below_conduction_band_eV": 2.55}]}, "ground_state": {"method": "r²SCAN", "program": "our DFT code", "energy_above_hull_meV_per_atom": 0, "magnetic_order": "none"}, "notes_on_the_results": {"notes": ["VASP then ran HSE06 on three of the defect's structures and on the perfect cell, with the atoms held. Those are the states that were stable in r²SCAN or might become so, and the hybrid hasn't tested any other charge. The valence-band top is the perfect cell's highest level, moved by r²SCAN's step from its k-point to the true top, and the gap of 7.3 eV is HSE06's by our DFT code.", "As the Fermi level rises through the gap, the defect's charge goes from +1 to −1. (+1/−1) lies 4.71 eV above the valence-band top and 2.55 eV below the conduction-band bottom. It takes more than one electron at once (negative U), and there the charge 0 lies 0.91 eV higher.", "Counting from the valence-band top, the study from r²SCAN's energies, in the same gap, has (+1/−1) at 4.66 eV.", "At a charge of +1, it has 1 O at 0.99 Å. At a charge of −1, it has 1 Si at 1.62 Å and 2 Ca at 2.25 Å.", "HSE06 often makes so wide a gap too narrow, by a few tenths of an eV or, in the widest, by over 2 eV, so levels may lie further from one edge or both than is given, and one just inside the true gap may be missed."]}, "run_times": {"this_property": ["Our DFT code, r²SCAN single point (16 atoms, 63 k-points): 8 s on 4 vCPUs (AMD EPYC).", "Our DFT code, HSE06 single point (16 atoms, 30 k-points): 19 s on 16 vCPUs (AMD EPYC).", "Our DFT code, r²SCAN single point with band energies (16 atoms, 135 k-points, bands at 4 k-points): 17 s on 4 vCPUs (AMD EPYC).", "Our DFT code, r²SCAN DFPT Γ-point phonons, permittivity and Born charges with their ground state (16 atoms, 63 k-points, further k-points of its own for the field's response): 32 s on 16 vCPUs (AMD EPYC).", "pydefect, finite-size charge corrections, 13 runs: 1 to 3 s each on 4 vCPUs, summing to 25 s.", "Its runs, timed or not, include those on the perfect crystal, and the semilocal search for the defect's structures."]}}